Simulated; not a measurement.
{"material": "amorphous Al₀.₆B₀.₄O₁.₅ on SiGe", "family": "amorphous insulators on silicon, germanium and other cubic channels", "design": {"channel": "SiGe", "host": "Al", "guest": "B", "share": 0.4, "nitrogen": 0}, "what": "one cell of amorphous Al₀.₆B₀.₄O₁.₅", "formula": "Al30B20O75", "method": "Quenched from the melt with the learned potential PET-MAD, which also gave the vibrations, and relaxed with its cell in r²SCAN (our DFT code). The gap with vibrations is from one snapshot, so its difference from the gap at rest is noisy. A gap is at Γ. It passes over one filled level for every 20 anions, and up to as many empty ones that are spread over fewer than ten atoms. The optical permittivity is from r²SCAN in VASP.", "check_against_measurements": {"summary": "This method failed its check, against internal photoemission from one group on 12 channels and photoemission from seven groups on silicon. Between channels, a change in the insulator's conduction edge over the channel's valence edge was 0.68 eV off (root mean square), where 0.5 was allowed and predicting no change gives 0.70. A change of insulator was 0.69 eV off for electrons, against 0.64, and 0.87 for holes, against 0.92. Without silica, both were about twice as far off as predicting no change. Against internal photoemission, the conduction edges of insulators other than silica lay 0.5 eV too low on silicon, on average, and 0.5 eV too high on germanium. Barriers for holes were 0.7 eV too high on average, and Al₂O₃'s and HfO₂'s on silicon 0.9 to 2.3 eV too high. Nine of the alloy channels weren't compared, SiGe among them. The channel's gap, which the barrier for electrons subtracts, is unchecked, as are the density, the permittivity and the bonds.", "properties": {}}, "caveats": ["By our own rule, a cell is partly crystallised if its cations' strongest Bragg peak is over half a perfect crystal's. Glassy ones have 0.15 to 0.4 of it, and some lie between.", "The hybrid's gaps of these glasses can miss those of real films by about 2 eV either way. Silica's is 9.9 eV against a measured 8.9 (Afanas'ev and Stesmans, 2000)."], "quench_ps": 13.8, "partly_crystallised": false, "density_g_cm3": 2.278, "optical_permittivity_zz": 2.313, "gap_ev": {"r2scan": 4.48, "hse06": 5.629, "dielectric_dependent_pbe0": 8.232, "dielectric_dependent_pbe0_with_vibrations": 8.185}, "cations": {"Al": {"anions_around": 4.233, "median_bond_angstrom": 1.794}, "B": {"anions_around": 3.05, "median_bond_angstrom": 1.366}}, "largest_force_left_ev_angstrom": 0.029, "structure_from_learned_potential": {"lattice_angstrom": [[11.785, 0.0, 0.0], [0.0, 11.785, 0.0], [0.0, 0.0, 11.785]], "sites_fractional": [["O", 0.9578, 0.6877, 0.1966], ["O", 0.3802, 0.454, 0.0753], ["B", 0.9832, 0.2265, 0.6186], ["O", 0.0701, 0.2814, 0.5759], ["Al", 0.868, 0.2173, 0.1696], ["O", 0.524, 0.0464, 0.0958], ["O", 0.9009, 0.7675, 0.5404], ["Al", 0.6198, 0.6811, 0.144], ["Al", 0.8726, 0.0818, 0.9228], ["O", 0.6998, 0.6557, 0.789], ["O", 0.7401, 0.4659, 0.7898], ["O", 0.982, 0.9072, 0.6379], ["B", 0.629, 0.9677, 0.6199], ["Al", 0.9202, 0.9082, 0.4759], ["O", 0.5484, 0.2614, 0.8116], ["Al", 0.5306, 0.9312, 0.199], ["O", 0.662, 0.1453, 0.3749], ["B", 0.5134, 0.8095, 0.5459], ["O", 0.1825, 0.6376, 0.6497], ["Al", 0.1894, 0.0242, 0.0196], ["O", 0.0317, 0.2533, 0.2098], ["O", 0.5438, 0.7374, 0.6272], ["O", 0.19, 0.0078, 0.7074], ["Al", 0.6262, 0.2584, 0.2717], ["O", 0.8339, 0.8774, 0.3521], ["O", 0.1326, 0.6084, 0.3438], ["Al", 0.6002, 0.3951, 0.804], ["O", 0.2939, 0.1274, 0.5845], ["O", 0.6605, 0.0802, 0.6096], ["O", 0.6736, 0.9781, 0.2232], ["O", 0.9802, 0.1196, 0.6638], ["Al", 0.8205, 0.1035, 0.6385], ["Al", 0.6723, 0.0133, 0.835], ["O", 0.1856, 0.9743, 0.5106], ["O", 0.7102, 0.2045, 0.1561], ["O", 0.3921, 0.644, 0.9807], ["Al", 0.6765, 0.0689, 0.1009], ["B", 0.1237, 0.4362, 0.8573], ["O", 0.7358, 0.0168, 0.9742], ["O", 0.4412, 0.1787, 0.9661], ["Al", 0.609, 0.7711, 0.7525], ["O", 0.5429, 0.5549, 0.1735], ["B", 0.7355, 0.5624, 0.7205], ["B", 0.0236, 0.8618, 0.0413], ["O", 0.436, 0.7782, 0.4673], ["O", 0.9729, 0.716, 0.7229], ["B", 0.7927, 0.3237, 0.5404], ["O", 0.1393, 0.319, 0.8609], ["B", 0.3534, 0.196, 0.5147], ["O", 0.3379, 0.7499, 0.2994], ["Al", 0.8609, 0.6193, 0.5136], ["O", 0.3473, 0.494, 0.312], ["Al", 0.0944, 0.5101, 0.4488], ["Al", 0.0475, 0.0038, 0.7422], ["O", 0.5375, 0.4815, 0.7075], ["O", 0.0522, 0.476, 0.7764], ["O", 0.8359, 0.0317, 0.4991], ["O", 0.97, 0.9119, 0.1345], ["O", 0.8989, 0.1768, 0.0312], ["O", 0.0761, 0.3774, 0.3702], ["O", 0.8242, 0.5763, 0.0023], ["Al", 0.876, 0.6943, 0.0664], ["Al", 0.4902, 0.7578, 0.9793], ["O", 0.4642, 0.1959, 0.5041], ["O", 0.1328, 0.8903, 0.0145], ["O", 0.5615, 0.9199, 0.5413], ["Al", 0.0485, 0.5926, 0.691], ["B", 0.4274, 0.0839, 0.033], ["O", 0.754, 0.7333, 0.1653], ["O", 0.6737, 0.9103, 0.7144], ["O", 0.9639, 0.7791, 0.9873], ["B", 0.1228, 0.0197, 0.4267], ["B", 0.8029, 0.3789, 0.3482], ["O", 0.5939, 0.4553, 0.9411], ["Al", 0.2716, 0.6242, 0.283], ["Al", 0.8437, 0.7409, 0.2857], ["Al", 0.0691, 0.5942, 0.2049], ["O", 0.6945, 0.3787, 0.3224], ["O", 0.161, 0.2703, 0.0571], ["O", 0.8649, 0.2565, 0.611], ["O", 0.845, 0.3865, 0.4583], ["B", 0.2608, 0.5671, 0.6127], ["O", 0.4523, 0.9148, 0.3189], ["O", 0.3342, 0.0231, 0.052], ["Al", 0.3478, 0.4233, 0.4442], ["B", 0.2256, 0.0355, 0.6045], ["O", 0.1238, 0.1279, 0.3896], ["Al", 0.4984, 0.5349, 0.0208], ["B", 0.012, 0.368, 0.2544], ["O", 0.2082, 0.6145, 0.1447], ["O", 0.5261, 0.8027, 0.1215], ["O", 0.7902, 0.0966, 0.787], ["B", 0.9547, 0.7933, 0.6442], ["O", 0.2891, 0.2823, 0.4556], ["O", 0.1693, 0.1283, 0.9159], ["O", 0.9945, 0.5542, 0.5479], ["O", 0.8818, 0.3475, 0.2652], ["O", 0.1152, 0.0889, 0.1466], ["O", 0.1823, 0.5072, 0.9263], ["O", 0.6834, 0.3016, 0.5553], ["O", 0.5364, 0.8292, 0.8645], ["Al", 0.4467, 0.4387, 0.2104], ["Al", 0.0042, 0.0125, 0.2326], ["Al", 0.7663, 0.025, 0.3422], ["O", 0.7681, 0.5714, 0.6146], ["B", 0.1597, 0.2388, 0.9408], ["O", 0.3635, 0.5564, 0.6597], ["O", 0.5386, 0.0647, 0.8374], ["O", 0.6057, 0.654, 0.9955], ["O", 0.4649, 0.4459, 0.5237], ["O", 0.9796, 0.001, 0.869], ["O", 0.2317, 0.4942, 0.5165], ["O", 0.8221, 0.6292, 0.3759], ["Al", 0.1368, 0.2612, 0.4469], ["Al", 0.6072, 0.1835, 0.5103], ["O", 0.8801, 0.0938, 0.2625], ["O", 0.0332, 0.4568, 0.1854], ["Al", 0.2747, 0.5538, 0.0244], ["B", 0.4073, 0.8174, 0.3606], ["Al", 0.709, 0.5606, 0.9192], ["B", 0.5089, 0.1711, 0.8694], ["B", 0.1071, 0.2066, 0.1344], ["B", 0.4584, 0.4938, 0.6281], ["O", 0.4906, 0.3074, 0.2513], ["O", 0.0402, 0.9507, 0.3758]]}, "structure_after_r2scan": {"lattice_angstrom": [[11.89, -0.131, 0.178], [-0.131, 11.648, -0.041], [0.178, -0.041, 11.718]], "sites_fractional": [["O", 0.9698, 0.6876, 0.1796], ["O", 0.386, 0.4553, 0.0722], ["B", 0.9725, 0.2243, 0.6169], ["O", 0.06, 0.2828, 0.5753], ["Al", 0.8681, 0.2187, 0.1707], ["O", 0.5257, 0.0426, 0.1068], ["O", 0.8992, 0.7614, 0.5367], ["Al", 0.6307, 0.6755, 0.1451], ["Al", 0.8654, 0.0773, 0.9241], ["O", 0.699, 0.6527, 0.7786], ["O", 0.7351, 0.4615, 0.7706], ["O", 0.9726, 0.905, 0.637], ["B", 0.6163, 0.9717, 0.6232], ["Al", 0.9155, 0.9037, 0.4726], ["O", 0.5453, 0.2544, 0.8032], ["Al", 0.534, 0.9275, 0.2107], ["O", 0.6634, 0.1509, 0.3816], ["B", 0.4862, 0.8164, 0.5661], ["O", 0.1754, 0.6497, 0.6476], ["Al", 0.1974, 0.025, 0.0168], ["O", 0.0317, 0.2524, 0.2098], ["O", 0.5176, 0.7427, 0.6461], ["O", 0.1802, 0.0072, 0.7018], ["Al", 0.6274, 0.2625, 0.2773], ["O", 0.8348, 0.8707, 0.3483], ["O", 0.1329, 0.6119, 0.3403], ["Al", 0.5948, 0.3912, 0.7958], ["O", 0.2939, 0.1219, 0.5777], ["O", 0.6533, 0.0836, 0.6104], ["O", 0.6742, 0.9777, 0.2324], ["O", 0.9699, 0.117, 0.6623], ["Al", 0.8103, 0.0949, 0.6427], ["Al", 0.6632, 0.9865, 0.8478], ["O", 0.1804, 0.9703, 0.5037], ["O", 0.7116, 0.2065, 0.1615], ["O", 0.4097, 0.6487, 0.9772], ["Al", 0.678, 0.0685, 0.1091], ["B", 0.1346, 0.4408, 0.856], ["O", 0.7323, 0.009, 0.983], ["O", 0.4548, 0.1754, 0.9735], ["Al", 0.6155, 0.7704, 0.7464], ["O", 0.5492, 0.5499, 0.1712], ["B", 0.7284, 0.56, 0.7044], ["B", 0.0225, 0.8663, 0.0316], ["O", 0.4114, 0.7822, 0.4867], ["O", 0.9602, 0.7125, 0.7228], ["B", 0.7871, 0.325, 0.5454], ["O", 0.1517, 0.3228, 0.8579], ["B", 0.3511, 0.2003, 0.514], ["O", 0.3425, 0.749, 0.305], ["Al", 0.8644, 0.6108, 0.5062], ["O", 0.3485, 0.494, 0.3115], ["Al", 0.0944, 0.5143, 0.448], ["Al", 0.0389, 0.0034, 0.7391], ["O", 0.52, 0.4855, 0.7196], ["O", 0.0593, 0.4795, 0.7808], ["O", 0.8279, 0.0244, 0.4994], ["O", 0.9678, 0.9142, 0.1278], ["O", 0.8945, 0.1759, 0.0312], ["O", 0.077, 0.3796, 0.3698], ["O", 0.8337, 0.5712, 0.9831], ["Al", 0.8845, 0.6881, 0.0537], ["Al", 0.5131, 0.7605, 0.9838], ["O", 0.4617, 0.2084, 0.5035], ["O", 0.1337, 0.8922, 0.008], ["O", 0.5317, 0.929, 0.5606], ["Al", 0.0449, 0.595, 0.6941], ["B", 0.4341, 0.0803, 0.0409], ["O", 0.7662, 0.7224, 0.1609], ["O", 0.6759, 0.9062, 0.6993], ["O", 0.9623, 0.7849, 0.9736], ["B", 0.1196, 0.0192, 0.4229], ["B", 0.8045, 0.3831, 0.351], ["O", 0.6008, 0.4504, 0.9359], ["Al", 0.2741, 0.6237, 0.2828], ["Al", 0.8575, 0.7362, 0.2767], ["Al", 0.0776, 0.5952, 0.1985], ["O", 0.6974, 0.3849, 0.3255], ["O", 0.1619, 0.2767, 0.0552], ["O", 0.8548, 0.2515, 0.6109], ["O", 0.8434, 0.3878, 0.4626], ["B", 0.253, 0.5757, 0.6154], ["O", 0.4577, 0.9129, 0.3344], ["O", 0.339, 0.0189, 0.055], ["Al", 0.3469, 0.4303, 0.4483], ["B", 0.2201, 0.0325, 0.5982], ["O", 0.1242, 0.1296, 0.3899], ["Al", 0.5081, 0.533, 0.0174], ["B", 0.0142, 0.3686, 0.2546], ["O", 0.2194, 0.616, 0.1426], ["O", 0.5394, 0.7985, 0.1292], ["O", 0.7817, 0.0788, 0.7919], ["B", 0.9466, 0.7894, 0.6424], ["O", 0.2858, 0.2877, 0.4608], ["O", 0.1885, 0.1322, 0.915], ["O", 0.9933, 0.5509, 0.5515], ["O", 0.8842, 0.3499, 0.2676], ["O", 0.1176, 0.0904, 0.1427], ["O", 0.1952, 0.5143, 0.9221], ["O", 0.6771, 0.3105, 0.5639], ["O", 0.5805, 0.8399, 0.877], ["Al", 0.4478, 0.4365, 0.2085], ["Al", 0.0017, 0.014, 0.2283], ["Al", 0.766, 0.0255, 0.3475], ["O", 0.7532, 0.5736, 0.5957], ["B", 0.1705, 0.2427, 0.9386], ["O", 0.3479, 0.5582, 0.6712], ["O", 0.5388, 0.0555, 0.8373], ["O", 0.6196, 0.6518, 0.9943], ["O", 0.4586, 0.4604, 0.5298], ["O", 0.9797, 0.0065, 0.8717], ["O", 0.2291, 0.5035, 0.5155], ["O", 0.8476, 0.6181, 0.364], ["Al", 0.1344, 0.2641, 0.448], ["Al", 0.602, 0.19, 0.5164], ["O", 0.8791, 0.0943, 0.2639], ["O", 0.0394, 0.4563, 0.183], ["Al", 0.2876, 0.5583, 0.0198], ["B", 0.4023, 0.8177, 0.3748], ["Al", 0.7161, 0.5553, 0.9078], ["B", 0.5128, 0.1642, 0.8687], ["B", 0.1085, 0.2088, 0.1322], ["B", 0.4452, 0.5008, 0.6383], ["O", 0.4937, 0.3075, 0.2523], ["O", 0.0361, 0.9513, 0.3711]]}, "run_times": ["r²SCAN and HSE06 on the channel's crystal in our DFT code (8 atoms): 40 s on 16 vCPUs (AMD EPYC).", "melt, quench and vibrations of the glass with PET-MAD, 6 runs (125 atoms): 1,230 to 2,895 s each on 4 vCPUs (AMD EPYC, Intel Xeon).", "r²SCAN relaxation of the glass in our DFT code, 6 runs (125 atoms): 151 to 278 s each on 16 vCPUs (AMD EPYC).", "levels of the glass in our DFT code, once with HSE06 and twice with dielectric-dependent PBE0, 6 runs (125 atoms): 172 to 465 s each on 16 vCPUs (AMD EPYC, Intel Xeon).", "melt and quench of the insulator on the channel with PET-MAD, 10 runs (254 atoms): 1,267 to 2,051 s each on 16 vCPUs (AMD EPYC).", "r²SCAN relaxation of the stack in our DFT code, 10 runs (254 atoms): 159 to 677 s each on 16 vCPUs (AMD EPYC, Intel Xeon)."]}